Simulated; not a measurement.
{"formula": "C8H6O6Pb", "space_group": "P-1", "property": "electric field gradients and quadrupole couplings", "method": {"name": "r²SCAN+rVV10", "program": "dft", "known_error": "In our tests on 74 crystals, 83 quadrupole couplings of various elements lay typically 10% from the measured ones, and within 25% four times in five, though small ones can be far off."}, "notes": ["The gradients are for atoms at rest. Vzz is the tensor's principal value of largest size. A coupling is the size of eQVzz/h, for the isotope's tabulated quadrupole moment Q (Stone, IAEA, INDC(NDS)-0833, 2021). A site's number counts its element's sites in the structure's order.", "Spin–orbit coupling is left out, which can move the gradients at and beside Pb. In our tests it moved some heavy elements' by next to nothing, and Bi's in Bi₂Se₃ by over half.", "We haven't compared a gradient at Pb with measurement, so the known error doesn't cover it.", "Our tests had no ²H. Where water or a CH₃, NH₃ or NH₄ group turns, a measured coupling is an average, and can be far smaller.", "The remaining notes are on the crystal's structure and ground state.", "The gap in r²SCAN+rVV10 is typically 20 to 30% too narrow, by our tests."], "caution": "Some of these results are doubtful; see the notes after them.", "structure": {"cell": {"a": 6.567, "b": 7.854, "c": 8.141, "alpha": 79.14, "beta": 82.37, "gamma": 85.77}, "sites": [["Pb", "2i", 0.0583, 0.0881, 0.2128], ["H", "2i", 0.1621, 0.5801, 0.6995], ["H", "2i", 0.2514, 0.5712, 0.9398], ["H", "2i", 0.2617, 0.7234, 0.0425], ["H", "2i", 0.3545, 0.0674, 0.608], ["H", "2i", 0.3665, 0.4967, 0.1978], ["H", "2i", 0.4684, 0.7807, 0.8095], ["C", "2i", 0.2161, 0.7471, 0.3795], ["C", "2i", 0.2133, 0.2486, 0.8586], ["C", "2i", 0.219, 0.493, 0.6139], ["C", "2i", 0.2505, 0.3164, 0.6742], ["C", "2i", 0.2575, 0.5585, 0.4426], ["C", "2i", 0.3212, 0.2041, 0.563], ["C", "2i", 0.331, 0.4472, 0.3312], ["C", "2i", 0.3637, 0.2707, 0.3918], ["O", "2i", 0.1579, 0.8471, 0.4814], ["O", "2i", 0.1779, 0.0874, 0.9077], ["O", "2i", 0.2162, 0.348, 0.9622], ["O", "2i", 0.2365, 0.802, 0.2202], ["O", "2i", 0.2701, 0.6963, 0.928], ["O", "2i", 0.4337, 0.1587, 0.2851]], "relaxed_in": "r²SCAN+rVV10", "starting_structure": "a measured one from the Crystallography Open Database"}, "values": {"sites": {"Pb": {"Vzz_1e21_V_per_m2": 18.1, "asymmetry": 0.68}, "H1": {"Vzz_1e21_V_per_m2": 2.95, "asymmetry": 0.04, "isotope": "2H", "quadrupole_coupling_size_MHz": 0.204, "highest_NQR_line_MHz": 0.155}, "H2": {"Vzz_1e21_V_per_m2": 3.24, "asymmetry": 0.13, "isotope": "2H", "quadrupole_coupling_size_MHz": 0.224, "highest_NQR_line_MHz": 0.175}, "H3": {"Vzz_1e21_V_per_m2": 3.07, "asymmetry": 0.13, "isotope": "2H", "quadrupole_coupling_size_MHz": 0.212, "highest_NQR_line_MHz": 0.166}, "H4": {"Vzz_1e21_V_per_m2": 2.77, "asymmetry": 0.06, "isotope": "2H", "quadrupole_coupling_size_MHz": 0.191, "highest_NQR_line_MHz": 0.146}, "H5": {"Vzz_1e21_V_per_m2": 2.89, "asymmetry": 0.06, "isotope": "2H", "quadrupole_coupling_size_MHz": 0.2, "highest_NQR_line_MHz": 0.153}, "H6": {"Vzz_1e21_V_per_m2": 2.54, "asymmetry": 0.2, "isotope": "2H", "quadrupole_coupling_size_MHz": 0.176, "highest_NQR_line_MHz": 0.14}, "C1": {"Vzz_1e21_V_per_m2": 3.76, "asymmetry": 0.4}, "C2": {"Vzz_1e21_V_per_m2": 3.81, "asymmetry": 0.43}, "C3": {"Vzz_1e21_V_per_m2": 3.04, "asymmetry": 0.03}, "C4": {"Vzz_1e21_V_per_m2": 2.2, "asymmetry": 0.54}, "C5": {"Vzz_1e21_V_per_m2": 2.3, "asymmetry": 0.5}, "C6": {"Vzz_1e21_V_per_m2": 2.98, "asymmetry": 0.16}, "C7": {"Vzz_1e21_V_per_m2": 2.74, "asymmetry": 0.08}, "C8": {"Vzz_1e21_V_per_m2": -3.41, "asymmetry": 0.1}, "O1": {"Vzz_1e21_V_per_m2": -12.0, "asymmetry": 0.54, "Vzz_axis": "at 88° to its shortest bond (to C)", "isotope": "17O", "quadrupole_coupling_size_MHz": 7.45, "highest_NQR_line_MHz": 2.13}, "O2": {"Vzz_1e21_V_per_m2": 9.95, "asymmetry": 0.91, "Vzz_axis": "towards a neighbouring C", "isotope": "17O", "quadrupole_coupling_size_MHz": 6.16, "highest_NQR_line_MHz": 1.65}, "O3": {"Vzz_1e21_V_per_m2": -11.7, "asymmetry": 0.59, "Vzz_axis": "at 89° to its shortest bond (to C)", "isotope": "17O", "quadrupole_coupling_size_MHz": 7.24, "highest_NQR_line_MHz": 2.05}, "O4": {"Vzz_1e21_V_per_m2": 9.98, "asymmetry": 0.92, "Vzz_axis": "towards a neighbouring C", "isotope": "17O", "quadrupole_coupling_size_MHz": 6.18, "highest_NQR_line_MHz": 1.66}, "O5": {"Vzz_1e21_V_per_m2": -11.5, "asymmetry": 0.89, "Vzz_axis": "at 88° to the line to its nearest atom, an H", "isotope": "17O", "quadrupole_coupling_size_MHz": 7.15, "highest_NQR_line_MHz": 1.93}, "O6": {"Vzz_1e21_V_per_m2": 14.5, "asymmetry": 0.8, "Vzz_axis": "at 50° to the line to its nearest atom, an H", "isotope": "17O", "quadrupole_coupling_size_MHz": 8.98, "highest_NQR_line_MHz": 2.45}}}, "ground_state": {"method": "r²SCAN+rVV10", "program": "dft", "energy_above_hull_meV_per_atom": 140, "magnetic_order": "none"}, "notes_on_the_results": {"notes": ["By Löwdin's projections, O1's p orbital along the axis of Vzz holds 1.80 electrons, and the two across it 1.51 each on average; O3's p orbital along the axis of Vzz holds 1.79 electrons, and the two across it 1.51 each on average; O6's p orbital along the axis of Vzz holds 1.34 electrons, and the two across it 1.75 each on average. These counts move charge from anions to cations, so they compare only between sites with like neighbours, and to about 0.03 electron. In our tests such counts followed large changes of a gradient, but not always those of about 10%.", "Where the asymmetry is near 1, Vzz's sign and axis say little.", "The remaining notes are on the crystal's structure and ground state.", "Its volume ends 6% smaller than in the measured structure from which it began. The calculation leaves out thermal and zero-point expansion."]}, "run_times": {"this_property": ["r²SCAN+rVV10 single point with electric field gradients (42 atoms, 112 k-points): 23 s on 16 vCPUs (AMD EPYC).", "r²SCAN+rVV10 single point (42 atoms, 112 k-points): 30 s on 16 vCPUs (AMD EPYC).", "Together these used 14 vCPU-minutes."]}}